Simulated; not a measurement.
{"formula": "C11H16ClNO3", "space_group": "P-1", "property": "orbital make-up of the electronic states", "method": {"name": "r²SCAN+rVV10, with Löwdin's projections of the states", "program": "our DFT code", "known_error": "In our tests on 61 crystals, our DFT code and VASP agreed within 0.05 eV on a centre and 1 point on a share nine times in ten, but another choice of orbitals often changes a share by 10 to 60% of itself, and typically moves a centre by 0.1 eV, or by 0.3 for an early metal's d and 0.7 for a metal's p."}, "notes": ["Our DFT code projects the states on free atoms' orbitals, made orthogonal by Löwdin's method, and our own script averages over energy, so counts and shares are approximate.", "A shell's centre is the mean energy of the middle 80% of its filled states, over all its element's atoms, and its marks are the means around their 10% and 90% points. Its count includes its share of the bonds, so a formally empty shell has one too.", "Energies are from the valence-band top, and states are counted down to −12 eV. A shell may have gaps between its marks, so its centre is a mean and needn't be a level. Weight in a distant band can pull a mark far out, and the centre too.", "The shares of the highest filled and the lowest empty state are means over any states that are degenerate with them. Those within 0.3 eV can differ, since a flatter band nearby can outweigh that state.", "The rest of the states lies in shells that aren't named, such as most elements' outer s, or in no orbital, as between the atoms.", "The remaining notes are on the crystal's structure and ground state.", "In a crystal of molecules, the gap in r²SCAN+rVV10 was typically 35 to 45% narrower than by G₀W₀ in our tests."], "caution": "Some of these results are doubtful; see the notes after them.", "values": {"filled_shells": {"C 2p": {"electrons_per_atom": 2.7, "centre_eV": -5.21, "lower_mark_eV": -9.2, "upper_mark_eV": -1.8}, "H 1s": {"electrons_per_atom": 0.6, "centre_eV": -6.07, "lower_mark_eV": -9.7, "upper_mark_eV": -3.5}, "O 2p": {"electrons_per_atom": 4.9, "centre_eV": -4.77, "lower_mark_eV": -8.5, "upper_mark_eV": -2.2}, "N 2p": {"electrons_per_atom": 3.3, "centre_eV": -7.06, "lower_mark_eV": -11.3, "upper_mark_eV": -3.0}, "Cl 3p": {"electrons_per_atom": 5.7, "centre_eV": -1.49, "lower_mark_eV": -2.3, "upper_mark_eV": -1.3}}, "shares_within_0.3_eV_of_the_valence_band_top_percent": {"C 2p": 71, "O 2p": 20, "H 1s": 5, "N 2p": 3, "Cl 3p": 1, "the rest": 1}, "shares_within_0.3_eV_of_the_conduction_band_bottom_percent": {"C 2p": 77, "N 2p": 17, "H 1s": 2, "O 2p": 1, "the rest": 3}, "shares_of_the_highest_filled_state_percent": {"C 2p": 72, "O 2p": 21, "H 1s": 5, "the rest": 1}, "shares_of_the_lowest_empty_state_percent": {"C 2p": 77, "N 2p": 16, "H 1s": 2, "O 2p": 1, "the rest": 3}}, "structure": {"cell": {"a": 6.645, "b": 9.149, "c": 10.164, "alpha": 103.77, "beta": 95.57, "gamma": 105.87}, "sites": [["C", "2i", 0.1219, 0.1618, 0.4073], ["C", "2i", 0.1764, 0.3846, 0.2973], ["C", "2i", 0.1813, 0.3342, 0.4146], ["C", "2i", 0.2111, 0.5866, 0.1638], ["C", "2i", 0.2277, 0.545, 0.2971], ["C", "2i", 0.2425, 0.4519, 0.5432], ["C", "2i", 0.2544, 0.4181, 0.6712], ["C", "2i", 0.2899, 0.661, 0.4219], ["C", "2i", 0.2961, 0.6136, 0.5442], ["C", "2i", 0.3165, 0.5375, 0.7926], ["C", "2i", 0.3665, 0.6935, 0.7876], ["H", "2i", 0.0128, 0.8726, 0.5405], ["H", "2i", 0.0771, 0.0896, 0.3005], ["H", "2i", 0.0845, 0.8795, 0.0488], ["H", "2i", 0.1232, 0.6721, 0.1657], ["H", "2i", 0.1297, 0.2969, 0.1977], ["H", "2i", 0.1305, 0.4806, 0.0801], ["H", "2i", 0.2137, 0.2964, 0.6756], ["H", "2i", 0.233, 1.0146, 0.0022], ["H", "2i", 0.253, 0.1312, 0.4562], ["H", "2i", 0.3276, 0.5111, 0.8907], ["H", "2i", 0.368, 0.6392, 0.1409], ["H", "2i", 0.3887, 0.8535, 0.3581], ["H", "2i", 0.3963, 0.8456, 0.6697], ["H", "2i", 0.4126, 0.7928, 0.8786], ["H", "2i", 0.3965, 0.0941, 0.7873], ["H", "2i", 0.3935, 0.9417, 0.174], ["O", "2i", 0.2314, 0.9223, 0.0357], ["O", "2i", 0.3403, 0.8178, 0.4386], ["O", "2i", 0.4992, 0.9514, 0.255], ["N", "2i", 0.355, 0.7266, 0.6673], ["Cl", "2i", 0.2286, 0.2064, 0.9197]], "relaxed_in": "r²SCAN+rVV10", "starting_structure": "a measured one from the Crystallography Open Database"}, "ground_state": {"method": "r²SCAN+rVV10", "program": "our DFT code", "energy_above_hull_meV_per_atom": 119, "magnetic_order": "none"}, "notes_on_the_results": {"notes": ["What a shell has below the lowest energy that is counted, as in the 2s bands of N, O and F, is left out, so its count can be short. That limit may run through a band here, so the marks and centres of N 2p may depend on it."]}, "run_times": {"this_property": ["Our DFT code, r²SCAN+rVV10 single point with density of states (64 atoms, 36 k-points, 378-point k-mesh for the density of states): 2.2 min on 16 vCPUs (AMD EPYC)."]}}